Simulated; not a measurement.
{"formula": "Rb2LaNpTe4", "space_group": "P2/m", "property": "magnetic ground state among collinear orders", "method": {"name": "r²SCAN+rVV10", "program": "dft", "known_error": "On compounds of Ce, Yb and the actinides in our tests, it told rightly whether a magnet has a net moment or is an antiferromagnet in 29 of 41, and gave moments to 30 of 43 that have no magnetic order."}, "notes": ["The moments are spins alone, and a site's is that within a sphere whose radius is about 0.4 of its atom's shortest bond.", "The values with spin–orbit coupling rest on a further run, with no atom moved and the spins started along c. All the others leave it out. A small change in an actinide's spin doesn't show that the coupling matters little.", "A partly filled 5f shell has several states in r²SCAN, and a calculation can end in one that is up to 0.1 eV per atom above the lowest, with another gap and another ranking of the magnetic orders.", "The moments on neptunium are the spins alone, without the orbital moment, which opposes the spin and is usually as large or larger. The real moments on neptunium, and their order, may be quite different, or they may vanish.", "With moments on an open 5f shell, the gap in r²SCAN+rVV10 was typically one to two thirds of HSE06's in our tests, both without spin–orbit coupling, which may narrow them.", "With spin–orbit coupling a gap in r²SCAN+rVV10 is usually too narrow, so it needn't be nearer the real one than the gap without."], "caution": "Some of these results are doubtful; see the notes after them.", "values": {"magnetic_order": "antiferromagnetic", "kind_of_order_is_decided_in_this_method": true, "net_moment_μB_per_formula_unit": 0.0, "site_moments_μB": {"Np": [3.86, -3.86]}, "with_spin_orbit": {"sizes_of_spin_moments_μB": {"Np": 3.71}}, "without_it_on_the_same_k_points": {"sizes_of_spin_moments_μB": {"Np": 3.86}}, "list_of_orders": [{"order": "the ground state's order (spins opposed in all of the Np–Np pairs at 4.67 Å, none at 8.08 Å and none at 8.83 Å)", "energy_meV_per_magnetic_atom": -206}, {"order": "spins opposed in none of the Np–Np pairs at 4.67 Å, none at 8.08 Å and all at 8.83 Å", "energy_meV_per_magnetic_atom": -12.8}, {"order": "spins opposed in all of the Np–Np pairs at 4.67 Å, all at 8.08 Å and none at 8.83 Å", "energy_meV_per_magnetic_atom": -9.9}, {"order": "spins opposed in all of the Np–Np pairs at 4.67 Å, none at 8.08 Å and all at 8.83 Å", "energy_meV_per_magnetic_atom": -9.0}, {"order": "parallel spins", "energy_meV_per_magnetic_atom": 0}]}, "structure": {"cell": {"a": 8.088, "b": 4.657, "c": 8.837, "beta": 107.62}, "sites": [["Rb", "1a", 0, 0, 0], ["Rb", "1e", 0.5, 0.5, 0], ["La", "1f", 0, 0.5, 0.5], ["Np", "1g", 0.5, 0, 0.5], ["Te", "2m", 0.2409, 0, 0.7091], ["Te", "2n", 0.268, 0.5, 0.2925]], "relaxed_in": "r²SCAN+rVV10", "starting_structure": "a calculated one from the Alexandria database"}, "ground_state": {"method": "r²SCAN+rVV10", "program": "dft", "energy_above_hull_meV_per_atom": 2}, "notes_on_the_results": {"notes": ["By their coarse meshes of k-points, the list's energies can be several meV off.", "Spins are opposed in all of the Np–Np pairs at 4.66 Å. The spins form alternating (010) layers, 4.7 Å apart.", "This is the lowest state found from eight collinear starts. The list's distances and energies, per Np, are from rougher runs with fewer k-points, on the structure relaxed from parallel spins. With the two compared states relaxed and with the full k-points, this state lies 7.0 meV per Np below parallel spins. The list leaves out further states, from 0.0 up.", "The list's differences are far larger than the final runs', so its states probably have other fillings of the orbitals, and those differences aren't couplings of the spins."]}}